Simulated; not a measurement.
{"formula": "Sb2Se2S", "space_group": "R3m", "property": "Seebeck coefficient against doping and temperature", "of": {"carriers": "electrons"}, "method": {"name": "Boltzmann equation at a constant relaxation time, on r²SCAN's bands with spin–orbit coupling and without rVV10", "program": "The DFT code and BoltzTraP2 26.3.1", "known_error": "In our tests on 18 doped crystals with gaps under 1 eV in r²SCAN, it missed 76 measured coefficients by 24 μV/K in the median, and nine in ten by under 100. Our checks add no k-points between the lines that a note describes, so a value can occasionally be off by several times what they show, above all where many bands cross near an edge, as in a supercell."}, "notes": ["Each mass is that of one parabolic band with as many electrons and the same conductivity or Seebeck coefficient. Those are of the electrons alone, and count the undoped crystal's own among them.", "The values without an axis are for grains of all orientations side by side.", "While one sign of carrier conducts, the coefficient depends on how the relaxation time changes with energy, and not on its length. The second set of values has scattering in proportion to the density of states, which in doped crystals missed measurements by more, nearly always falling short, and sometimes had the wrong sign.", "Doping only moves the Fermi level in the static crystal's bands, which is crude at 10²¹ per cm³. Phonon drag and polarons are left out, and whether the crystal can be so doped or so heated isn't calculated.", "The remaining notes are on the crystal's structure and ground state.", "Without spin–orbit coupling, a narrow gap in r²SCAN+rVV10 of a compound of Sb, Te, Hg or Tl can be too wide as well as too narrow.", "With spin–orbit coupling a gap in r²SCAN+rVV10 is usually too narrow, so it needn't be nearer the real one than the gap without."], "caution": "Some of these results are doubtful; see the notes after them.", "values": {"net_doping_per_cm3": [1e+18, 1e+19, 1e+20, 1e+21], "seebeck_coefficient_microvolt_per_K": {"300 K": [-345, -164, -60, null], "600 K": [-267, -260, -115, null], "900 K": [-28, -201, -174, -113]}, "seebeck_coefficient_with_scattering_by_density_of_states_microvolt_per_K": {"300 K": [-290, -105, -17, null], "600 K": [-327, -181, -45, null], "900 K": [-226, -208, -78, -2]}, "seebeck_coefficient_by_axis_microvolt_per_K": {"a": {"300 K": [-350, -168, -62, null], "600 K": [-306, -264, -116, null], "900 K": [-88, -228, -170, -104]}, "c": {"300 K": [-302, -122, -11, null], "600 K": [76, -196, -109, null], "900 K": [326, 75, -246, -161]}}, "conductivity_over_relaxation_time_1e18_per_ohm_m_s": {"300 K": [0.097, 0.96, 7.5, null], "600 K": [0.13, 0.85, 6.9, null], "900 K": [0.74, 1.0, 6.4, 48]}, "conductivity_over_relaxation_time_by_axis_1e18_per_ohm_m_s": {"a": {"300 K": [0.13, 1.3, 11, null], "600 K": [0.18, 1.2, 10, null], "900 K": [0.94, 1.4, 9.1, 62]}, "c": {"300 K": [0.031, 0.25, 0.77, null], "600 K": [0.041, 0.17, 0.79, null], "900 K": [0.32, 0.27, 1.0, 22]}}, "undoped_seebeck_coefficient_microvolt_per_K": {"300 K": null, "600 K": -19, "900 K": 3}, "undoped_seebeck_coefficient_with_scattering_by_density_of_states_microvolt_per_K": {"300 K": -541, "600 K": -323, "900 K": -225}, "undoped_seebeck_coefficient_by_axis_microvolt_per_K": {"a": {"300 K": null, "600 K": -98, "900 K": -60}, "c": {"300 K": null, "600 K": 389, "900 K": 348}}, "undoped_conductivity_over_relaxation_time_1e18_per_ohm_m_s": {"300 K": 0.00051, "600 K": 0.094, "900 K": 0.72}, "undoped_conductivity_over_relaxation_time_by_axis_1e18_per_ohm_m_s": {"a": {"300 K": 0.00062, "600 K": 0.12, "900 K": 0.92}, "c": {"300 K": 0.00029, "600 K": 0.046, "900 K": 0.34}}, "undoped_carriers_of_each_sign_per_cm3": {"300 K": 3300000000000000.0, "600 K": 6.5e+17, "900 K": 5.8e+18}, "fermi_level_above_the_conduction_band_bottom_eV": {"300 K": [-0.04, 0.04, 0.19, null], "600 K": [-0.12, -0.01, 0.17, null], "900 K": [-0.12, -0.07, 0.14, 0.49]}, "conductivity_mass_in_electron_masses": {"300 K": [0.29, 0.29, 0.38, null], "600 K": [0.33, 0.33, 0.41, null], "900 K": [0.38, 0.39, 0.44, 0.58]}, "seebeck_mass_in_electron_masses": {"300 K": [0.31, 0.32, 0.44, null], "600 K": [0.37, 0.38, 0.46, null], "900 K": [0.45, 0.46, 0.56, 1.4]}, "highest_power_factor_over_relaxation_time_1e10_W_per_m_K2_s": {"300 K": 11, "600 K": 35, "900 K": 62}, "doping_at_that_power_factor_per_cm3": {"300 K": 8e+20, "600 K": 9e+20, "900 K": 1e+21}, "seebeck_coefficient_at_that_power_factor_microvolt_per_K": {"300 K": -53, "600 K": -88, "900 K": -113}, "with_a_coefficient_of_at_least_100_microvolt_per_K": {"highest_power_factor_over_relaxation_time_1e10_W_per_m_K2_s": {"300 K": 2.8, "600 K": 9.3}, "doping_at_that_power_factor_per_cm3": {"300 K": 3e+19, "600 K": 1e+20}, "seebeck_coefficient_at_that_power_factor_microvolt_per_K": {"300 K": -102, "600 K": -100}}, "gap_of_these_bands_eV": 0.4}, "structure": {"cell": {"a": 3.983, "c": 28.615}, "sites": [["Sb", "3a", 0, 0, 0], ["Sb", "3a", 0, 0, 0.2004], ["Se", "3a", 0, 0, 0.388], ["Se", "3a", 0, 0, 0.5997], ["S", "3a", 0, 0, 0.8189]], "relaxed_in": "r²SCAN+rVV10", "starting_structure": "a calculated one from the Alexandria database"}, "ground_state": {"method": "r²SCAN+rVV10", "program": "dft", "energy_above_hull_meV_per_atom": 47, "magnetic_order": "none"}, "notes_on_the_results": {"notes": ["The undoped crystal's own electrons and holes change the coefficient by 10 μV/K or more up to 10¹⁸ per cm³ at 600 K and up to 10¹⁹ at 900 K, and the second set's often at heavier doping and lower temperature too. Those values hang on the gap, and on giving electrons and holes the same relaxation time. r²SCAN usually makes a gap too narrow. HSE06 gives these bands a gap of 0.55 eV.", "The bands have a gap of 0.40 eV, against a gap of 0.53 eV without spin–orbit coupling.", "Within 0.3 eV of their bottom, the conduction bands have minima at Γ (one valley).", "The sums count the calculated bands' states within 1.2 eV of the band edges, with BoltzTraP2's limit on the Fermi function's argument (fd._FD_XMAX) set to 60. For the second set, our script finds the mean squared velocity at each energy in bins of 0.005 meV, on up to eight randomly shifted k-meshes.", "BoltzTraP2 interpolated the bands from 1,728 k-points that symmetry leaves distinct, and misses further points near the edges by about 1 meV. The crystal's lattice planes lie up to 9.5 Å apart, so each k-point near a band edge was put on a line of 16 across the zone, at right angles to those planes. As a check, the sums were repeated with lines of half as many, and with a Fourier series that is smoother from one line to the next, each time with other random shifts. That changes the given tables of Seebeck coefficients and conductivities by 5% or less, with a coefficient's size taken as at least 86 μV/K and at most 500. Any that it changes by over 5%, or doesn't give, is null, as is an axis's coefficient wherever its conductivity is. So is any mass or power factor that rests on one, or itself changes by over 10%, or whose best doping isn't settled.", "The undoped values hang on the gap, and the coefficient above all on the assumption that electrons and holes have the same relaxation time. At 900 K the two sets disagree even in its sign, so the bands alone don't settle it. At 300 K they hold only for a perfect crystal, since a real one's defects can outnumber so few carriers.", "A Seebeck coefficient is also null where the Fermi level would lie over 0.5 eV beyond the gap, which wasn't calculated.", "The highest power factor is sought among the dopings of 10¹⁷ to 10²¹ per cm³ that give the coefficient the carriers' own sign, and leave the Fermi level within 0.5 eV of the gap. At 300, 600 and 900 K it is still rising at one of those limits. At 300 and 600 K its coefficient is under 100 μV/K in size, so the carriers' own conduction of heat would leave a poor thermoelectric.", "The remaining notes are on the crystal's structure and ground state.", "Another structure of this formula, one from OQMD in space group R-3m, lies 23 meV per atom below the crystal."]}, "run_times": {"this_property": ["r²SCAN single point, 2 runs (5 atoms): 6 s (100 k-points) and 9 s (392 k-points) on 4 vCPUs (AMD EPYC).", "r²SCAN single point with band energies, 2 runs (5 atoms, 242 k-points): 9 s (bands at 14 k-points) and 16 s (bands at 104 k-points) on 4 vCPUs (AMD EPYC).", "r²SCAN+SOC single point with band energies, 3 runs (5 atoms, 169 k-points): from 9 s (bands at 48 k-points) to 17 s (bands at 156 k-points) on 16 vCPUs (AMD EPYC), summing to 41 s.", "r²SCAN+SOC single point with band energies (5 atoms, 169 k-points, bands at 8 k-points): 14 s on 4 vCPUs (AMD EPYC).", "r²SCAN+SOC single point with band energies, 6 runs (5 atoms, 169 k-points): from 95 s to 4.1 min (both of those: bands at 237 k-points) on 4 vCPUs (Intel Xeon), summing to 17 min.", "BoltzTraP2, band interpolation and Boltzmann transport, 3 runs (5 atoms, 10 bands): from 55 s to 1.8 min (both of those: 1,728 irreducible k-points) on 4 vCPUs (AMD EPYC), summing to 3.9 min.", "BoltzTraP2, band interpolation and search for valleys (5 atoms, 10 bands, 311 irreducible k-points): 15 s on 4 vCPUs (Intel Xeon).", "Together these used 1.7 vCPU-hours."]}}